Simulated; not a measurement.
{"title": "The binding of Cu–Cl pairs in Ru", "host": {"structure": "hexagonal close-packed", "space_group": "P6_3/mmc (194)", "sites_in_the_supercell": 96, "its_shortest_side_Å": 10.8}, "method": "Plane-wave PAW DFT in VASP 6.6.1, at 0 K and with no zero-point energy, in one periodic supercell of the ideal crystal. The learned potential PET-MAD proposed starts, and r²SCAN relaxed them. PBEsol and RPBE are single points on those structures, scaled to each one's own volume, and might themselves prefer others. All three share r²SCAN's corrections for a denser k-mesh and for elastic images. Relaxations were at a fixed lattice, at 420 eV on a 3×3×2 shifted mesh. The pairs' began shaken, and any symmetry that they nearly ended with was then made exact. The guests' values are from final single points at 500 eV, on a 4×4×4 shifted mesh, with Gaussian smearing of 0.2 eV extrapolated to none. The denser mesh is 6×6×6 shifted, with r²SCAN's density held, so VASP warns of its stress and forces, which aren't used. The ratios of the host's axes are r²SCAN's in our DFT code, another code. The potential relaxed 25 placings of the pair, and r²SCAN 4 of those: the nearest few, and the potential's lowest. So a lower form, or a bound one further apart, can have been missed. Sites are compared without the correction for images, with a replaced atom going to the bulk. No run with a guest had spin.", "definitions": "A binding energy is the total energy of the two lone guests' cells, less that of the pair's cell and the perfect one, so it's positive where they attract. It's corrected for each cell's elastic energy with its periodic images, by point dipoles in an anisotropic continuum, from r²SCAN's stresses and stiffness in all three methods. Each guest is on the site that r²SCAN found lowest for it alone, of those listed as tried, and may shift in a pair. Only the lowest place of each sort is given, and another, such as a second kind of void, can lie within 0.03 eV. The host lacks only the atoms that the guests replace. No further vacancy, antisite or third guest takes part, and nothing precipitates, though any of those may lie far lower. Spins are collinear, with no spin–orbit coupling. A relaxation volume is that by which the free crystal would swell, and a moment is that in the atom's own sphere. A guest's neighbours are the host's atoms up to 0.35 Å beyond its nearest. A lone guest's offset of under 0.1 Å from its site may only be left from a shaken start.", "lab_check": "Pairs of two substitutional guests narrowly missed one of our marks against measurements. For five first-neighbour pairs of In in Cu and Ag, measured by perturbed angular correlation (tabulated by Baumvol et al., Phys. Rev. B 22, 5115), r²SCAN's mean error is 0.032 eV, or 29% of their mean binding, where the mark was 30%. But its mean error in their differences is 78% of the mean difference, where the mark was 70%. The sign is right in those five, and in five of six others of In in Ag (measured by Sternik and Królas). The sixth, In–Mn, attracts in the lab, while r²SCAN finds next to no binding. No other host, and no non-metal guest, was checked.", "known_errors": "The cell's size is probably the largest error. Going from 108 to 256 atoms moved r²SCAN's binding energy of the closest pair by 0.004 eV (2%) for Al–Al in Cu and 0.005 (10%) for Cu–Cu in Al, but by 0.08 (48%) for Ti–O in Al, whose greatest fell by 0.06 (60%). So one of under about 0.1 eV may be the cell's, even where the methods agree. Relaxing at the coarser settings can leave 0.02 eV, which is 20% of a weak binding of 0.1 eV. In five cases, denser meshes moved r²SCAN's by up to 0.024 eV (at most 14% of a case's largest), and the other two methods', with the shared correction, by up to 0.04 (at most 42%). In two, a higher cutoff with harder datasets moved them by up to 0.008 eV (5%). Those tests moved a lone guest's relaxation volume by up to 1.3 Å³ (20%). A harder search with the same potential, from another seed, found no lower pair in 6 of 6 cases. All these tests were in Al or Cu, but for one of the self-consistent mesh in Mo. Halving the smearing moves a binding energy by 0.005 eV on average (5% of a weak one), and by up to 0.025. No second code has repeated these values.", "host's_volume_per_atom_Å³": {"r²SCAN": 13.56, "PBEsol": 13.33, "RPBE": 13.97}, "lone_guests_in_r²SCAN": {"Cu": {"site": "in place of Ru", "neighbours_Å": "6 Ru at 2.65, 6 Ru at 2.71", "off_its_site_Å": 0.0, "Bader_charge": 0.06, "relaxation_volume_Å³": -1.2, "principal_elastic_dipoles_eV": [-2.9, -2.9, -1.6]}, "Cl": {"site": "off-centre in a vacancy of Ru", "other_sites_tried_eV_above_it": {"between the sites": 3.17}, "neighbours_Å": "3 Ru at 2.30", "off_its_site_Å": 0.55, "Bader_charge": -0.47, "relaxation_volume_Å³": 4.3, "principal_elastic_dipoles_eV": [8.0, 8.0, 11.4]}}, "pairs": [{"distance_Å": 2.73, "binding_energy_eV": {"r²SCAN": 0.395, "PBEsol": 0.382, "RPBE": 0.36}, "of_which_the_corrections_eV": {"for_images": -0.004, "to_the_densest_mesh": -0.049}, "r²SCAN": {"their_sites'_distance_Å": 2.65, "shared_neighbours": 2, "change_in_relaxation_volume_Å³": -0.3, "host's_largest_move_Å": 0.08, "Cu": {"neighbours_Å": "2 Ru at 2.61, 2 Ru at 2.66, 1 Ru at 2.67, 2 Ru at 2.68, 2 Ru at 2.71, 2 Ru at 2.81", "off_its_site_Å": 0.07, "Bader_charge": 0.08}, "Cl": {"neighbours_Å": "2 Ru at 2.33, 2 Ru at 2.45", "off_its_site_Å": 0.55, "Bader_charge": -0.49}}}, {"distance_Å": 2.81, "binding_energy_eV": {"r²SCAN": 0.331, "PBEsol": 0.318, "RPBE": 0.313}, "of_which_the_corrections_eV": {"for_images": -0.005, "to_the_densest_mesh": -0.025}, "r²SCAN": {"their_sites'_distance_Å": 2.71, "shared_neighbours": 1, "change_in_relaxation_volume_Å³": 0.1, "host's_largest_move_Å": 0.1, "Cu": {"neighbours_Å": "1 Ru at 2.60, 2 Ru at 2.63, 1 Ru at 2.66, 3 Ru at 2.67, 2 Ru at 2.71, 1 Ru at 2.78, 1 Ru at 2.79", "off_its_site_Å": 0.08, "Bader_charge": 0.07}, "Cl": {"neighbours_Å": "2 Ru at 2.31, 1 Ru at 2.33", "off_its_site_Å": 0.53, "Bader_charge": -0.48}}}, {"distance_Å": 3.5, "binding_energy_eV": {"r²SCAN": 0.021, "PBEsol": 0.015, "RPBE": 0.016}, "of_which_the_corrections_eV": {"for_images": -0.005, "to_the_densest_mesh": -0.016}, "r²SCAN": {"their_sites'_distance_Å": 3.79, "shared_neighbours": 2, "change_in_relaxation_volume_Å³": 0.0, "host's_largest_move_Å": 0.08, "Cu": {"neighbours_Å": "1 Ru at 2.64, 3 Ru at 2.65, 2 Ru at 2.67, 2 Ru at 2.71, 4 Ru at 2.72", "off_its_site_Å": 0.01, "Bader_charge": 0.05}, "Cl": {"neighbours_Å": "2 Ru at 2.29, 1 Ru at 2.30", "off_its_site_Å": 0.56, "Bader_charge": -0.47}}}, {"distance_Å": 3.68, "binding_energy_eV": {"r²SCAN": -0.051, "PBEsol": -0.06, "RPBE": -0.045}, "of_which_the_corrections_eV": {"for_images": -0.003, "to_the_densest_mesh": -0.01}, "r²SCAN": {"their_sites'_distance_Å": 4.27, "shared_neighbours": 3, "change_in_relaxation_volume_Å³": 0.3, "host's_largest_move_Å": 0.08, "Cu": {"neighbours_Å": "3 Ru at 2.65, 3 Ru at 2.66, 6 Ru at 2.73", "off_its_site_Å": 0.0, "Bader_charge": 0.06}, "Cl": {"neighbours_Å": "3 Ru at 2.28", "off_its_site_Å": 0.58, "Bader_charge": -0.46}}}], "greatest_binding_energy_of_these_eV": {"r²SCAN": 0.395, "PBEsol": 0.382, "RPBE": 0.36}, "the_methods'_agreement": {"the_closest_form": "attracts in r²SCAN, PBEsol and RPBE", "each_method's_lowest_form": "attracts in r²SCAN, PBEsol and RPBE", "methods_that_prefer_another_form_than_r²SCAN's_by_over_0.02_eV": "none"}, "pairing_constant": {"about": "The number of pairs over the product of the lone guests' numbers, all three counted per host atom, in a dilute solution at equilibrium. It's summed over the listed forms that bind, each by its number of orientations, and has no vibrational or magnetic entropy, so it's good only to an order of magnitude at best. It's less sure where a lone guest rattles on its site, as F does in Cu, whose 24 orientations could as well count as one. The guests may not move fast enough to reach it.", "log10_at_100_°C": {"r²SCAN": 5.9, "PBEsol": 5.7, "RPBE": 5.5}, "log10_at_400_°C": {"r²SCAN": 3.7, "PBEsol": 3.6, "RPBE": 3.4}}, "atoms_near_r²SCAN's_lowest_pair_Å": "Cu 0.00 0.00 0.00; Cl 1.77 -1.02 -1.81; Ru 1.40 -2.44 0.00; Ru 2.81 0.01 0.00; Ru 2.78 -3.22 -2.18; Ru 4.18 -0.80 -2.18; Ru 0.06 1.53 2.12; Ru -1.29 -0.81 2.12; Ru -1.30 2.32 -0.03; Ru -2.66 -0.03 -0.03; Ru 1.40 -0.81 2.13; Ru 0.04 1.54 -2.19; Ru -1.32 -0.80 -2.19; Ru 1.41 2.32 -0.04; Ru -1.30 -2.37 -0.04; Ru 2.79 1.61 -2.17; Ru 0.00 -3.22 -2.17; Ru 1.40 -2.38 -4.35; Ru 2.76 -0.02 -4.35; Ru 0.06 -0.03 -4.34; Ru 4.12 -2.38 -0.02", "doubts": ["Some of these results are doubtful; see the notes after them."], "notes_on_the_results": {"doubts": ["Alone, Cl is in effect an interstitial bound to a vacancy, so part of a binding may be to the vacancy."]}, "run_times": ["a reference's energy against its size, by r²SCAN in VASP (2 atoms): 155 s on 32 vCPUs (AMD EPYC).", "a reference's energy against its size, by PBEsol in VASP (2 atoms): 89 s on 32 vCPUs (AMD EPYC).", "a reference's energy against its size, by RPBE in VASP (2 atoms): 108 s on 32 vCPUs (AMD EPYC).", "a relaxation by r²SCAN at the quick settings, in VASP, 11 runs (96 to 97 atoms): 1,445 to 7,863 s each on 32 vCPUs (AMD EPYC, Intel Xeon).", "the strained host, for its stiffness, by r²SCAN in VASP, 6 runs (2 atoms): 556 to 1,048 s each on 32 vCPUs (AMD EPYC).", "tests of the perfect cell for a distortion and a moment, by r²SCAN in VASP (96 atoms): 9,716 s on 32 vCPUs (AMD EPYC).", "a single point by r²SCAN at the final settings, and on a denser mesh with its density held, in VASP, 9 runs (96 to 97 atoms): 3,506 to 24,288 s each on 32 vCPUs (AMD EPYC, Intel Xeon).", "a search with the learned potential PET-MAD, 6 runs: 31 to 115 s each on 8 vCPUs (AMD EPYC, Intel Xeon).", "a single point by PBEsol at the final settings, in VASP, 7 runs (96 atoms): 826 to 5,279 s each on 32 vCPUs (AMD EPYC).", "a single point by RPBE at the final settings, in VASP, 7 runs (96 atoms): 623 to 5,676 s each on 32 vCPUs (AMD EPYC, Intel Xeon)."]}